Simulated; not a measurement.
{"film": "amorphous InGaZnO₄ of low density (5.24 g/cm³)", "defect": "one H in an oxygen vacancy", "series": "Single H atoms in oxygen vacancies in amorphous InGaZnO₄ of low density (5.24 g/cm³), from site to site", "method": "Plane-wave PAW DFT in our DFT code, at the one k-point (¼, ¼, ¼) and at the film's own fixed lattice. r²SCAN found the structures, with the middle of a smooth cutoff at 330 eV in the searches and then at 540 eV. HSE06, DD-PBE0 and HISS are single points at those structures, at 510 eV. DD-PBE0 has 1/ε∞ = 0.307 of exact exchange, by the film's calculated ε∞, and HISS is a double range-separated hybrid. An even number of electrons was relaxed without spin, and then tested for a lower magnetic state in r²SCAN, but in the hybrids only at saddles with a narrow gap. \"HSE06, relaxed\" is no single point, but has each structure converged again in HSE06. At each charge DFT relaxed starting structures about the site, and for a full shell that stayed there a learned potential proposed more. The lowest form at the site was taken, which needn't be the lowest in the cell. Where hops were searched, it then settled, step by step, into any lower minimum that it reaches with its electrons kept, either over less than 0.2 eV or, if that minimum is no hop away, by a way no higher than its lowest hop. Values are for the settled form unless they say otherwise. Only forms with the H on metal were searched, and a hydroxyl beside trapped electrons may lie lower. Further electrons count as the defect's if a metal within 4.2 Å of the H has a good share of them, so their trap may be a new bond beside it. Some starts at −1 moved metals or an O by 1 to 3 Å to make room for one, and how fast such a form arises is unknown. The learned potential followed up only the first round of those starts, and only where that gave a new or lower form. A formation energy has the Fermi level at the conduction edge, counts O from ½O₂ and H from ½H₂ at rest, and has Kumagai and Oba's correction for a charge's images. A level (q/q′) is the Fermi level at which those charges tie. Levels are counted from the same method's conduction edge in the perfect cell, with its atoms at rest, so a negative one is in the gap and a positive one in the band. That edge is at Γ, from a 2×2×2 mesh. Electrons that spread over more than a quarter of the atoms are the band's, and give no value. Atoms' shares and charges, lengths and harmonic wavenumbers are r²SCAN's. A free energy adds the ideal gas and three modes for each atom that comes or goes, and no other change in the film's vibrations or edges. To see whether the glass itself had relaxed, each full shell's form was undone, with any missing O put back in the best of up to 25 holes. A form one hop away wasn't, and may include such a gain. It's the end of one of the lowest few hops, and others may end lower. In, Ga and Zn count as bonded to O within 2.65, 2.35 and 2.5 Å, and to H within 2.45, 2.2 and 2.25. A bond to O is broken or made if it passes that by 0.15 Å on both sides. Coordinates are in Å from the O, the vacant site, the H or the middle of two H.", "film's_making": "The film is modelled by 8 cubic, periodic and stoichiometric cells of 168 atoms, with no surface and no hydrogen of their own. A learned potential cooled each from a melt, at 10 K/ps from 1,900 to 700 K, in a swollen box that it then released, which left it less dense, with wider voids. r²SCAN relaxed the cells to zero pressure, though a cube keeps a shear stress of about 1 GPa, and aged them: it put a vacancy (neutral, and +2) or a proton at each O, or a hydride beside each metal atom, relaxed, undid that and relaxed again, and kept any form that was over 0.04 eV lower with no O–O or metal–metal bond. A wider search can still find lower ones. A sputtered or ALD film isn't made so, and its structure may differ.", "known_errors": "At 34 sites r²SCAN's search was repeated with twice the effort and another seed. Of their 60 forms, 49 kept their energy within 0.05 eV. Seven came out lower, by up to 0.4 eV (about 30% of r²SCAN's gap), and four higher, by up to 0.75. Forms in five compositions were relaxed again in cells eight times as large, in r²SCAN at the lower cutoff and with no new search. Some bare vacancies then gave their electrons to the band, and fell by 0.4 to 1.5 eV (30% of r²SCAN's gap or more), so the small cell can hold forms that a film wouldn't. They were all three neutral ones whose filled level lay within 0.3 eV of the conduction edge, three of 13 from there to 0.7, and seven of nine at +1 within 0.6, but none of 13 deeper forms. With electrons kept at the defect, 39 levels moved by 0.05 eV (root mean square; 4% of that gap), and 81 formation energies by 0.06, but 20 others, in which more than five atoms move over 0.5 Å, by 0.18 (15%). At the same structures, 16 r²SCAN levels differed in VASP by 0.04 eV, and 40 formation energies by 0.07 (root mean squares; 3 and 5% of the gap). From each method's conduction edge, 29 levels lay on average 0.57 eV higher in r²SCAN than in the RPA with G₀W₀'s edge, and 0.40 higher in HSE06 (19 and 14% of G₀W₀'s gap). DD-PBE0's and HISS's differed from the RPA's by 2 and 5% of it (root mean squares), though their gaps are 17% wider. Those tests were made before starts that rearrange the film were added at −1. With about twice the starts, that form's energy then stayed within 0.05 eV at 11 of 16 sites, fell at two, by up to 0.7 eV (about half of r²SCAN's gap), and rose at three, by up to 0.5. In cells eight times as large, 20 forms with two electrons trapped beside one H were relaxed again too. Five of the nine whose filled level lay over r²SCAN's conduction edge or within 0.3 eV of it gave them to the band, but none of 11 deeper ones. With their electrons kept, their levels moved by 0.05 eV (root mean square; 3% of r²SCAN's gap). ", "lab_check": "We found no measured thermodynamic level or formation energy of this defect in an amorphous film, so those and their trends with composition are unchecked. In crystalline ZnO, r²SCAN makes H on an O site a shallow donor, as is observed. Five of hydrogen's harmonic wavenumbers in crystalline ZnO and In₂O₃ were 5.3% from measured ones in r²SCAN (root mean square, with the stretches' anharmonicity taken out), which just misses our bar of 5%. This defect's two were 8% low and 5% high. HSE06's gap of amorphous InGaZnO₄ is 21% under measured ones, and DD-PBE0's and HISS's are 8 to 9% over.", "cell": {"atoms": "In24 Ga24 Zn24 O96", "side_Å": 13.43, "film's_density_g/cm³": 5.24}, "site": "cell 7, site 102 (In2GaZn), an O that was chosen at random, apart from its cell's others", "that_O_in_the_perfect_film": {"its_metals_(and_how_many_O_each_has)": "Ga at 1.89 Å (4 O), Zn at 1.96 Å (4 O), In at 2.21 Å (4 O), In at 2.31 Å (6 O)", "Bader_charge_e": -1.3, "electron's_potential_energy_over_the_mean_at_O_eV": -0.75, "atoms_within_3.5_Å_xyz": "O 0.00 0.00 0.00; Ga -0.24 1.14 1.49; Zn 0.48 -1.90 0.09; In -1.59 0.23 -1.53; In 1.83 1.11 -0.88; O 1.20 2.20 0.93; O 1.94 -1.01 -1.55; O -1.29 2.25 -1.56; O -1.90 1.88 1.52; O -1.02 -2.83 0.76; O -2.89 -1.00 -0.70; O 0.20 0.65 3.21; O 1.32 1.25 -2.91"}, "cell's_gap_eV": {"r²SCAN": 1.35, "HSE06": 2.48, "DD-PBE0": 3.72, "HISS": 3.36, "HSE06, relaxed": 2.5}, "calculated_static_permittivity_in_the_correction": 10.0, "charges": [{"charge": "+1", "starting_structures": "28", "hydrogen_is": "H on metal", "hydrogen": [{"nearest_O_Å": 2.556, "its_metals": "Ga at 1.60 Å (3 O), Zn at 1.90 Å (4 O)", "Bader_charge_e": -0.44}], "from_the_chosen_site_Å": 1.26, "film's_change": {"furthest_move": "O by 1.24 Å", "move_over_0.5_Å": "2 O, 1 In and 2 Zn", "bonds_broken": "2 Zn–O", "bonds_made": "1 In–O and 2 Zn–O"}, "atoms_within_3.5_Å_xyz": "H 0.00 0.00 0.00; Ga -0.48 1.43 0.54; Zn -0.25 -1.42 -1.23; O -2.04 -0.41 -1.48; O 0.79 2.53 -0.34; O -0.05 1.36 2.34; O 1.26 -0.45 -2.55; O 1.45 -2.58 -0.95; In 1.67 1.67 -2.06; O -2.08 2.30 0.47; O -1.42 -2.78 -0.56", "H's_wavenumbers_cm⁻¹": [1745, 746, 610], "formation_energy_eV": {"r²SCAN": 3.23, "HSE06": 3.3, "DD-PBE0": 3.88, "HISS": 3.88, "HSE06, relaxed": 3.35}, "of_which_the_images'_correction_in_r²SCAN_eV": 0.08, "a_lower_form_one_hop_away": {"hop": "from H on metal to a hydroxyl", "barrier_in_r²SCAN_eV": 0.87, "formation_energy_eV": {"r²SCAN": 2.89, "HSE06": 2.92, "DD-PBE0": 3.5, "HISS": 3.52, "HSE06, relaxed": 2.97}}, "to_add_for_a_free_energy_eV": {"for its O, against 0.2 bar of O₂": {"100 °C": -0.39}, "for its H, against 0.05 bar of H₂": {"100 °C": 0.31}, "note": "Those two gases can't be in equilibrium together. In H₂, water sets a far lower potential for O, which wasn't calculated."}}, {"charge": "0", "starting_structures": "7, of which 5 gave electrons to the conduction band", "hydrogen_is": "H on metal", "hydrogen": [{"nearest_O_Å": 2.565, "its_metals": "Ga at 1.58 Å (3 O), Zn at 1.93 Å (3 O)", "Bader_charge_e": -0.44}], "trapped_electrons": {"of_the_highest_filled_level": "In with 3 O has 30% (and gains 0.45 e), In with 4 O has 11% (and gains 0.20 e)", "closest_of_those_metals": "In–In at 3.57 Å, against 3.77 in the perfect film"}, "from_the_chosen_site_Å": 1.38, "film's_change": {"furthest_move": "O by 3.17 Å", "move_over_0.5_Å": "2 O and 1 Zn", "bonds_broken": "1 In–O and 1 Zn–O", "bonds_made": "2 In–O and 2 Zn–O"}, "trapped_electrons'_Kohn–Sham_level_eV": {"r²SCAN": -0.76, "HSE06": -1.37, "DD-PBE0": -2.47, "HISS": -1.93, "HSE06, relaxed": -1.36}, "formation_energy_eV": {"r²SCAN": 4.31, "HSE06": 4.3, "DD-PBE0": 4.4, "HISS": 4.66, "HSE06, relaxed": 4.31}}, {"charge": "−1", "starting_structures": "73, of which 35 gave electrons to the conduction band, 2 trapped their charge elsewhere in the film and 4 went to another place or bonding", "hydrogen_is": "H on metal", "hydrogen": [{"nearest_O_Å": 2.578, "its_metals": "Ga at 1.58 Å (3 O), Zn at 1.97 Å (3 O)", "Bader_charge_e": -0.44}], "trapped_electrons": {"of_the_highest_filled_level": "In with 3 O has 24% (and gains 0.68 e), In with 4 O has 15% (and gains 0.42 e)", "closest_of_those_metals": "In–In at 3.02 Å, against 3.77 in the perfect film"}, "from_the_chosen_site_Å": 1.4, "film's_change": {"furthest_move": "O by 3.27 Å", "move_over_0.5_Å": "2 O and 1 Zn", "bonds_broken": "1 In–O and 1 Zn–O", "bonds_made": "2 In–O and 2 Zn–O"}, "atoms_within_3.5_Å_xyz": "H 0.00 0.00 0.00; Ga -0.12 1.51 0.44; Zn 0.47 -1.37 -1.33; O 0.34 0.07 -2.55; O 0.36 1.45 2.22; O -0.96 -2.47 -0.79; O 1.16 2.55 -0.47; O -1.74 2.38 0.32; In -2.86 -1.38 -0.60; In -1.79 0.44 -2.76; O 2.13 -2.33 -1.12; O 0.90 -2.94 1.49; In 1.92 1.65 -2.30", "H's_wavenumbers_cm⁻¹": [1837, 743, 526], "trapped_electrons'_Kohn–Sham_level_eV": {"r²SCAN": -0.56, "HSE06": -1.18, "DD-PBE0": -2.24, "HISS": -1.66, "HSE06, relaxed": -1.25}, "formation_energy_eV": {"r²SCAN": 4.03, "HSE06": 3.74, "DD-PBE0": 3.34, "HISS": 3.8, "HSE06, relaxed": 3.7}, "of_which_the_images'_correction_in_r²SCAN_eV": 0.15, "to_add_for_a_free_energy_eV": {"for its O, against 0.2 bar of O₂": {"100 °C": -0.39}, "for its H, against 0.05 bar of H₂": {"100 °C": 0.31}, "note": "Those two gases can't be in equilibrium together. In H₂, water sets a far lower potential for O, which wasn't calculated."}}], "level_(+1/−1)_from_the_conduction_edge_eV": {"r²SCAN": 0.4, "HSE06": 0.22, "DD-PBE0": -0.27, "HISS": -0.04, "HSE06, relaxed": 0.18}, "that_level_with_the_lower_forms_one_hop_away_eV": {"r²SCAN": 0.57, "HSE06": 0.41, "DD-PBE0": -0.08, "HISS": 0.14, "HSE06, relaxed": 0.36}, "stable_charge_at_the_conduction_edge,_before_any_hop": {"r²SCAN": "+1", "HSE06": "+1", "DD-PBE0": "−1", "HISS": "−1", "HSE06, relaxed": "+1"}, "those_methods_agree_on_it": false, "formation_energy_of_this_site's_vacancy_with_no_H,_before_any_settling_elsewhere,_by_charge_eV": {"+2": {"r²SCAN": 3.64, "HSE06": 3.93, "DD-PBE0": 5.09, "HISS": 4.95, "HSE06, relaxed": 4.0}, "0": {"r²SCAN": 3.91, "HSE06": 3.73, "DD-PBE0": 3.81, "HISS": 4.05, "HSE06, relaxed": 3.73}}, "energy_of_filling_it_from_H₂,_for_each_H,_with_electrons_at_the_conduction_edge_eV": {"from charge 0 to +1": {"r²SCAN": -0.68, "HSE06": -0.43, "DD-PBE0": 0.06, "HISS": -0.16, "HSE06, relaxed": -0.37}, "from charge +2 to +1": {"r²SCAN": -0.41, "HSE06": -0.63, "DD-PBE0": -1.21, "HISS": -1.07, "HSE06, relaxed": -0.65}}, "notes": ["In HISS, the other charge is the stable one after that hop."], "note_on_the_runs": "A run of rough relaxations has up to four, with the time of all and the steps of the longest.", "run_times": ["rough r²SCAN relaxations of a search, in our DFT code, 27 runs (168 atoms): 51 to 790 s each on 8 vCPUs (AMD EPYC).", "relaxations with a learned potential, and not DFT, 2 runs (168 atoms): 7 to 8 s each on one shared H100.", "rough r²SCAN relaxations of a search, in our DFT code, 24 runs (168 atoms): 102 to 2,099 s each on 4 vCPUs (AMD EPYC, Intel Xeon).", "r²SCAN relaxation and single point, in our DFT code, 3 runs (168 atoms): 181 to 328 s each on 8 vCPUs (AMD EPYC).", "single points in HSE06, DD-PBE0, HISS, with the search for lower states, in our DFT code, 2 runs (168 atoms): 51 to 79 s each on one H200.", "HSE06 relaxation and single point, in our DFT code, 2 runs (168 atoms): 20 to 26 s each on one H200.", "r²SCAN force constants by finite differences, in our DFT code, 3 runs (168 atoms): 294 to 368 s each on 8 vCPUs (AMD EPYC, Intel Xeon).", "single points in HSE06, DD-PBE0, HISS, with the search for lower states, in our DFT code, 2 runs (168 atoms): 51 to 113 s each on one H100.", "HSE06 relaxation and single point, in our DFT code, 2 runs (168 atoms): 33 to 52 s each on one H100.", "the molecule O₂ in each method, in our DFT code (2 atoms): 46 s on one H200.", "the molecule H₂ in each method, in our DFT code (2 atoms): 47 s on one H200.", "r²SCAN relaxation and single point, in our DFT code (168 atoms): 15 s on one H200.", "single points in r²SCAN, HSE06, DD-PBE0, HISS, with the search for lower states, in our DFT code (168 atoms): 134 s on one H200.", "single points in HSE06, with the search for lower states, in our DFT code (168 atoms): 38 s on one H200."]}